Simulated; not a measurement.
{"formula": "Li2Si2O5", "space_group": "Ccc2", "property": "large polarons", "method": {"name": "r²SCAN, by Fröhlich's model and Feynman's solution of it, from the band masses, the Born charges and the vibrations at Γ", "program": "dft", "known_error": "In our tests on six simple semiconductors and halides, the electrons' coupling lay within 20% of the value that follows from measurements in five (listed by Devreese, arXiv:cond-mat/0004497) and was half of it in CuCl (whose measured phonon we took from memory), and holes, edges of d or f bands and compounds of Pb, Bi or Po weren't tested."}, "notes": ["Masses are in electron masses, at the polar phonons' energy from each band edge, and α is the Fröhlich coupling. The model leaves out short-range forces, which can trap a carrier whatever its α.", "Here k is in the reciprocal vectors of the cell that is given.", "The remaining notes are on the crystal's structure and ground state.", "The gap in r²SCAN is typically 20 to 30% too narrow, by our tests."], "values": {"electron_frohlich_coupling": 1.91, "electron_polaron_binding_meV": 191, "electron_polaron_mass_m_e": 0.81, "hole_frohlich_coupling": null, "hole_polaron_binding_meV": null, "hole_polaron_mass_m_e": null, "mean_longitudinal_polar_phonon_meV": 97}, "structure": {"cell": {"a": 5.805, "b": 14.633, "c": 4.779}, "sites": [["Li", "8d", 0.1518, 0.0572, 0], ["Si", "8d", 0.1557, 0.3521, 0.5021], ["O", "4c", 0.25, 0.25, 0.5604], ["O", "8d", 0.0942, 0.3626, 0.1664], ["O", "8d", 0.169, 0.0713, 0.5972]], "relaxed_in": "r²SCAN", "starting_structure": "a measured one from the Crystallography Open Database"}, "ground_state": {"method": "r²SCAN", "program": "dft", "energy_above_hull_meV_per_atom": 0, "magnetic_order": "none"}, "notes_on_the_results": {"notes": ["ε∞ is 2.41 and ε₀ is 4.93, and 1/ε∞ − 1/ε₀, as a mean over directions, is 0.212. The longitudinal polar modes that screen most lie between 65 and 152 meV.", "Electrons, at Γ: the conductivity mass is 0.56, and α uses ⟨√m⟩² = 0.56. Summed over the polar modes, α is 1.91, and with a mean phonon of 97 meV the length √(ħ/2mω) is 8.3 Å. The polaron is bound by 191 meV, and its mass is 0.81.", "Holes, at a point near k = (0.39, 1, 0): the conductivity mass is 5.8, and α uses ⟨√m⟩² = 6.2. Summed over the polar modes, α is 6.35, and with a mean phonon of 97 meV the length √(ħ/2mω) is 2.5 Å. The polaron is bound by 700 meV, and its mass is 60. The polaron's binding and mass are unsure, since so strongly coupled a carrier may well trap itself and hop, which a large polaron's model doesn't describe. None of these numbers for the holes counts as a value, since in r²SCAN another valley at a point near k = (0, 0, 0.43), or a flat stretch of the band, lies within 0.05 eV of their edge, and the model leaves that out."]}, "run_times": {"this_property": ["r²SCAN DFPT Γ-point phonons, permittivity and Born charges with their ground state (18 atoms, 48 k-points, further k-points of its own for the field's response): 1.8 min on 4 vCPUs (Intel Xeon Platinum 8259CL).", "r²SCAN single point with band energies, 2 runs (18 atoms, 48 k-points): 9 s (bands at 56 k-points) and 9 s (bands at 98 k-points) on 16 vCPUs.", "r²SCAN single point with band energies, 3 runs (18 atoms, 48 k-points): from 10 s (bands at 5 k-points) to 12 s (bands at 7 k-points) on 4 vCPUs (Intel Xeon), summing to 34 s.", "Together these used 14 vCPU-minutes."]}}